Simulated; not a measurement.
{"title": "Selective deposition: H₂ [hydrogen] on what WCl₅ [tungsten pentachloride] leaves on methylated amorphous SiO₂ (a model of SiOCH), with 2.8 Si–CH₃ and 1.4 OH per nm²", "notation": "A star marks what is bound to the surface. Where an atom is called the face's, it may be the fragment's.", "series": [{"series": "Selective deposition: H₂ [hydrogen] on what WCl₅ [tungsten pentachloride] leaves on each surface", "what_changes": "the surface"}, {"series": "Selective deposition: H₂ [hydrogen] on what each precursor leaves on methylated amorphous SiO₂ (a model of SiOCH), with 2.8 Si–CH₃ and 1.4 OH per nm²", "what_changes": "the precursor"}, {"series": "Selective deposition: each co-reactant on what WCl₅ [tungsten pentachloride] leaves on methylated amorphous SiO₂ (a model of SiOCH), with 2.8 Si–CH₃ and 1.4 OH per nm²", "what_changes": "the co-reactant"}], "method": {"slab": "The slab was cut from a glass that the learned potential PET-MAD-S 1.6 quenched from the melt, and that r²SCAN+rVV10 relaxed to zero stress. Its lower part is held, and the cut bonds there are capped with H or OH. That potential chose which silanols to condense, and CH₃ then took the place of four of the six OH that were left. One OH lies in the open, and the other is sheltered, on a Si that also bears a CH₃. r²SCAN+rVV10 relaxed that, and found none of a learned potential's annealed forms lower. It carries the product of the fastest first reaction that was found, O–H* + WCl₅ → O–WCl₄* + HCl. For this record DFT relaxed all but the 34 held atoms of the slab's 113 (WSi₂₉C₄H₁₉O₅₆Cl₄), in a periodic cell of 12.05 by 12.04 Å at 91° (1.45 nm²) that is 27.5 Å high.", "dft": "Plane-wave PAW DFT, with a cutoff of 540 eV (around which the plane waves fade out), the Γ point alone, Gaussian smearing of 0.01 eV and a dipole correction. Each gas is one molecule in a box, at the same cutoff. Structures were converged on r²SCAN+rVV10's own forces, to 0.03 eV/Å unless a doubt says otherwise, by our optimiser, in which a learned potential only chooses the next point. Each energy is then a single point with a search for lower electronic states, magnetic ones included. The values in HSE06-D3(BJ), optB88-vdW and rev-vdW-DF2 are such single points on r²SCAN+rVV10's structures, and not those methods' own minima or saddles. ωB97M-V was run only where r²SCAN+rVV10 gives the slab a gap of over 1.2 eV in all the states concerned.", "search_for_poses": "The bound state is the lowest unreacted one that the searches for reactions met, so only places near the reacting sites were tried.", "search_for_reactions": "The sorts of reaction were chosen by rule, from the molecule's groups and the face's sites. Each was searched with the potential PET-MAD (PET-MAD-S 1.6, learned from r²SCAN without spin), with D3(BJ) added, from many docked starts at a few sites of each kind, by climbing from half-made bonds and by driving them. A second search with a learned potential proposed further paths. DFT followed the likeliest paths of the likeliest sorts, going by their tops and by how firmly their products are held. A product is its own path's, and a lower one may lie at another site. A saddle has a negative curvature in DFT, and was followed down on both sides. No barrier was searched for between the gas, the bound state and a path's own start. A lower path, or another reaction altogether, may exist.", "states": "All of these are r²SCAN+rVV10's, unless a key names another method. An atom's number is its place in the cell, and a bonded neighbour is any atom within about 1.3 times the sum of the covalent radii, which at a saddle can be a mere contact. Energies count from the surface before the step, with any arriving gas far away. An imaginary wavenumber is from DFT's curvature along a direction that the optimiser's model gave, so its size is a lower limit. Atoms' moments are Hirshfeld's. A slab's gap and edges are those of the whole thin slab at its k-points, surface states and underside included, so they aren't the material's own. Where a molecule has no bound empty level, its LUMO is a state of its box. The dipole is the whole cell's, and is positive where its positive end is on top. Lists of vibrations hold the other atoms still, and so can give a smaller imaginary one. Positions are those of the molecule and the atoms that hold it, with the vacuum along +z."}, "known_errors": ["This method's transition states missed our check against measurements: r²SCAN+rVV10 put 18 of 19, mostly of small molecules on silicon and metals, lower against the gas than experiments do, and was off by 0.38 eV on average (76% of their mean size, or 3.7 decades in a rate at 250 °C), and rev-vdW-DF2 by 0.30 eV (59%). A second check judged r²SCAN+rVV10's mean errors by pass marks that we fixed beforehand. Its measurements are mostly of small molecules, and its desorptions mostly of weakly bound ones, near 200 K. The 55 free-energy barriers to desorption from metals were 22% off, mostly too high, which passes, but is no better than guessing one value for all (rev-vdW-DF2 was 30% off, mostly too low, and misses). Without Au and Ag r²SCAN+rVV10's error is 32%, which would miss. The 31 on bare oxides and graphite were 18% off, which passes (rev-vdW-DF2 was 29% off, and misses). The 20 prefactors of desorption were 1.5 decades off, mostly too high, which only just passes, but is no better than guessing one value for all. The 16 free-energy barriers to a first reaction on metals were 26% off, mostly too low, which misses (rev-vdW-DF2 was 26% off, mostly too low, and misses). The 14 free-energy barriers to a layer's decomposition on metals were 51% off, mostly too high, which misses, and is no better than guessing one value for all (rev-vdW-DF2 was 50% off, and misses). The worst was four times too high, in a perfect layer that left its fragments no free site, and 3 more layers gave no value. The 10 chances that a precursor reacts at a collision were 4.2 decades off, too high in 8, which misses, and is no better than guessing one value for all (rev-vdW-DF2 was 4.0 decades off, too high in 8, and misses). About half of those references are our estimates from the dose that saturates a face, whereas the calculation is for its best site. The 12 chances that H₂ or CH₄ reacts at a collision with a metal were 1.6 decades off, too high in 12, which passes (rev-vdW-DF2 was 1.0 decades off, too high in 10, and passes). The 43 full layers' densities were 27% off, which misses. On metals the outcome was right for 42 of 43 molecules that react on heating, and 18 of 27 that leave whole, which misses. Another 5 of its slowest cases hadn't ended. No rate was checked for a precursor of Mo, Ru or Hf, on a native oxide, or for any precursor on a layer.", "In r²SCAN+rVV10, 39 bound states moved by 0.02 eV on average (1% of the binding), and by 0.2 eV at most. The tops of 34 fastest reactions moved by 0.11 eV (11% of the barrier): four were lower by 0.1 to 0.5 eV, and three were higher, the worst by 0.8 and 1.2 eV. Once a slower reaction's top fell by 0.5 eV, which made it the fastest. Both searches share their potentials and their rules for sites, so they can miss the same path.", "Outside the rates, energies are electronic ones, extrapolated to no smearing, with no zero-point, thermal or entropy terms and no spin–orbit coupling. They hold for this slab and coverage, and the slab's size wasn't varied for this case.", "The face is one ideal slab, without steps, defects or impurities other than any that its description names, and it carries one such molecule in each cell.", "These are calculated steps on ideal slabs, and no forecast of whether or where a film grows, even where the methods agree. A rule that we built on such steps called 22 of 50 published cases of selective deposition rightly (44%), where always saying “no selectivity” gets 25.", "The SiOCH slab may not be in its lowest form. "], "doubts": ["This is one patch of 1.5 nm² of one glass, whose sites differ from each other and from other patches'. It has strained small rings, and hollows about 5 Å deep. Its methyls are all on top, where a real low-k film also has them inside, and often pores."], "binding": {"reference": "The binding counts from another form of the surface, 0.08 eV below the prepared one in r²SCAN+rVV10, which was met in this search, so that the surface's own rearrangement isn't taken for binding. “The surface alone” below is that form, whose levels and dipole can differ from the prepared one's.", "value": {"quantity": "adsorption energy, which is negative where it binds. With its sign turned it's the barrier to desorption, if none lies in the way of adsorption", "eV": {"r²SCAN+rVV10": -0.03, "HSE06-D3(BJ)": -0.04, "optB88-vdW": -0.04, "rev-vdW-DF2": -0.03}, "agreement": "The slab's 4 methods with dispersion agree on the sign, and span 0.01 eV."}, "held_by": "no bond or hydrogen bond, going by distances", "shortest_distances_Å": {"its H to the face's Cl": 3.27}, "states": {"the surface alone": {"bonded_neighbours_Å": {"W109": "O106 1.80, Cl110 2.24, Cl113 2.25, Cl112 2.32, Cl111 2.33", "Cl111": "W109 2.33"}, "bader_charges_e": {"W109": 2.41, "Cl111": -0.54}, "moments_muB": {"cell": 1.0, "W109": 0.73}, "gap_eV": {"r²SCAN+rVV10": 0.97, "HSE06-D3(BJ)": 2.03}, "band_edges_from_the_vacuum_eV": {"r²SCAN+rVV10": {"highest_filled": -5.74, "lowest_empty": -4.77}, "HSE06-D3(BJ)": {"highest_filled": -6.49, "lowest_empty": -4.45}}, "dipole_e_Å": -0.51}, "the free molecule": {"bonded_neighbours_Å": {"H114": "H115 0.74", "H115": "H114 0.74"}, "bader_charges_e": {"H114": 0.0, "H115": 0.0}, "homo_lumo_gap_eV": {"r²SCAN+rVV10": 10.91, "HSE06-D3(BJ)": 11.49}}, "the bound molecule": {"bonded_neighbours_Å": {"W109": "O106 1.80, Cl110 2.24, Cl113 2.25, Cl112 2.32, Cl111 2.33", "Cl111": "W109 2.33", "H114": "H115 0.74", "H115": "H114 0.74"}, "bader_charges_e": {"W109": 2.41, "Cl111": -0.54, "H114": -0.01, "H115": 0.0, "sum over the atoms from the gas": 0.0}, "moments_muB": {"cell": 1.0, "W109": 0.73}, "gap_eV": {"r²SCAN+rVV10": 0.97, "HSE06-D3(BJ)": 2.03}, "dipole_e_Å": -0.51}}, "vibrations": {"method": "r²SCAN+rVV10, harmonic, with imaginary wavenumbers written as negative", "moving_atoms": "H2", "zero_point_energy_less_the_reactants_eV": 0.03, "wavenumbers_per_cm": [4406, 176, 118, 108, 62, 44]}, "positions_Å": "O106 11.22 0.88 15.75; W109 12.04 0.51 17.32; Cl110 12.66 -1.58 17.84; Cl111 9.99 0.13 18.35; Cl112 14.14 0.87 16.38; Cl113 12.46 2.15 18.81; H114 12.26 -0.85 21.36; H115 11.67 -0.49 21.09"}, "reactions": [{"sort": "transfer of its hydrogen to the fragment's Cl", "equation": "WCl₄* + H₂ → WHCl₃* + HCl", "reacting_bonds": {"where_the_path's_search_began": "at the grafted W, with the molecule's hydrogen going straight to the Cl", "bonds_to_form": ["H115–Cl111", "W109–H114"], "bonds_to_break": ["H114–H115"], "bonds_free_to_break_or_stay": ["W109–Cl111"]}, "outcome": "One saddle was found on the path.", "reference": "Its energies count from another form of the surface, 0.08 eV below the prepared one in r²SCAN+rVV10.", "values": [{"quantity": "barrier, from the bound molecule to the highest saddle", "eV": {"r²SCAN+rVV10": 0.94, "HSE06-D3(BJ)": 0.95, "optB88-vdW": 1.05, "rev-vdW-DF2": 1.0}, "agreement": "The slab's 4 methods with dispersion span 0.11 eV, or 12% of r²SCAN+rVV10's value."}, {"quantity": "energy of the highest saddle, from the reactants apart", "eV": {"r²SCAN+rVV10": 0.92, "HSE06-D3(BJ)": 0.9, "optB88-vdW": 1.02, "rev-vdW-DF2": 0.98}, "agreement": "The slab's 4 methods with dispersion agree on the sign, and span 0.12 eV, or 13% of r²SCAN+rVV10's value."}, {"quantity": "reaction energy with all the products on the surface, from the reactants apart", "eV": {"r²SCAN+rVV10": 0.65, "HSE06-D3(BJ)": 0.51, "optB88-vdW": 0.7, "rev-vdW-DF2": 0.7}, "agreement": "The slab's 4 methods with dispersion agree on the sign, and span 0.19 eV, or 29% of r²SCAN+rVV10's value."}, {"quantity": "reaction energy with the by-product in the gas, from the reactants apart", "eV": {"r²SCAN+rVV10": 1.02, "HSE06-D3(BJ)": 0.89, "optB88-vdW": 1.09, "rev-vdW-DF2": 1.02}, "agreement": "The slab's 4 methods with dispersion agree on the sign, and span 0.20 eV, or 20% of r²SCAN+rVV10's value."}, {"quantity": "desorption energy of the by-product, which includes the surface's relaxation afterwards, with no barrier searched for", "eV": {"r²SCAN+rVV10": 0.36, "HSE06-D3(BJ)": 0.38, "optB88-vdW": 0.4, "rev-vdW-DF2": 0.32}, "agreement": "The slab's 4 methods with dispersion agree on the sign, and span 0.08 eV, or 22% of r²SCAN+rVV10's value."}], "notes": ["The search met a form of the surface 0.08 eV below the one that it began from, and energies count from the lower. A state that doesn't share that form may be too high by about as much."], "states": [{"state": "the path's start", "is": "a minimum", "energy_eV": 0.07, "lengths_Å": {"H115–Cl111": 2.76, "W109–H114": 2.49, "H114–H115": 0.75, "W109–Cl111": 2.31}}, {"state": "the saddle", "is": "a saddle", "energy_eV": 0.92, "lengths_Å": {"H115–Cl111": 1.43, "W109–H114": 1.77, "H114–H115": 1.14, "W109–Cl111": 2.8}, "angles_deg": {"H114–H115–Cl111": 156, "W109–Cl111–H115": 49, "H115–H114–W109": 93, "Cl111–W109–H114": 62}, "imaginary_wavenumber_per_cm": 98, "bonded_neighbours_Å": {"W109": "H114 1.77, H115 2.15, O106 1.82, Cl112 2.25, Cl110 2.29, Cl113 2.30, Cl111 2.80", "Cl111": "H115 1.43, W109 2.80", "H114": "W109 1.77", "H115": "Cl111 1.43, W109 2.15"}, "bader_charges_e": {"W109": 2.33, "Cl111": -0.42, "H114": -0.32, "H115": 0.33}, "moments_muB": {"cell": 1.0, "W109": 0.74}, "gap_eV": {"r²SCAN+rVV10": 1.43, "HSE06-D3(BJ)": 2.52}, "dipole_e_Å": -0.39}, {"state": "the path's end", "is": "a minimum", "energy_eV": 0.65, "lengths_Å": {"H115–Cl111": 1.3, "W109–H114": 1.67, "H114–H115": 3.77, "W109–Cl111": 3.78}, "bonded_neighbours_Å": {"W109": "H114 1.67, O106 1.81, Cl112 2.27, Cl110 2.29, Cl113 2.30", "Cl111": "H115 1.30", "H114": "W109 1.67", "H115": "Cl111 1.30"}, "bader_charges_e": {"W109": 2.26, "Cl111": -0.37, "H114": -0.25, "H115": 0.36}, "moments_muB": {"cell": 1.0, "W109": 0.75}, "gap_eV": {"r²SCAN+rVV10": 1.24, "HSE06-D3(BJ)": 2.32}, "dipole_e_Å": -0.69}, {"state": "the surface after the step", "is": "a minimum", "lengths_Å": {"W109–H114": 1.68}, "bonded_neighbours_Å": {"W109": "H114 1.68, O106 1.80, Cl112 2.27, Cl110 2.29, Cl113 2.30", "H114": "W109 1.68"}, "bader_charges_e": {"W109": 2.25, "H114": -0.25}, "moments_muB": {"cell": 1.0, "W109": 0.75}, "gap_eV": {"r²SCAN+rVV10": 1.25, "HSE06-D3(BJ)": 2.33}, "band_edges_from_the_vacuum_eV": {"r²SCAN+rVV10": {"highest_filled": -5.47, "lowest_empty": -4.22}, "HSE06-D3(BJ)": {"highest_filled": -6.19, "lowest_empty": -3.86}}, "dipole_e_Å": -0.57}, {"state": "the leaving gas", "is": "a molecule of HCl", "lengths_Å": {"H115–Cl111": 1.28}, "bonded_neighbours_Å": {"Cl111": "H115 1.28", "H115": "Cl111 1.28"}, "bader_charges_e": {"Cl111": -0.29, "H115": 0.29}, "homo_lumo_gap_eV": {"r²SCAN+rVV10": 7.78, "HSE06-D3(BJ)": 8.29}}], "vibrations_at_its_top": {"method": "r²SCAN+rVV10, harmonic, with imaginary wavenumbers written as negative", "moving_atoms": "H2Cl2W", "zero_point_energy_less_the_reactants_eV": 0.11, "wavenumbers_per_cm": [1881, 1383, 1232, 862, 698, 606, 392, 240, 205, 130, 113, 88, 71, 64, -92]}, "positions_Å": {"the saddle": "O106 11.29 0.94 15.75; W109 11.87 0.83 17.47; Cl110 13.39 -0.89 17.40; Cl111 9.82 -1.07 17.45; Cl112 13.57 2.30 17.64; Cl113 10.48 2.32 18.53; H114 11.51 -0.02 18.98; H115 10.68 -0.63 18.50", "the surface after the step": "O106 11.19 0.83 15.80; W109 12.01 1.06 17.39; Cl110 13.65 -0.53 17.19; Cl112 13.61 2.59 17.88; Cl113 10.44 2.41 18.40; H114 11.47 -0.01 18.55"}}], "rates": {"about": "Rates are by transition-state theory, from each named method's energies on r²SCAN+rVV10's structures, with a value for each temperature. The spread is the range of the methods' logarithms. rev-vdW-DF2 and optB88-vdW are close kin, so their agreement shows little. Gases are ideal, with their translation, rigid rotation, symmetry number and spin. Calculated vibrations are r²SCAN+rVV10's harmonic ones, of the whole molecule and of the surface's light atoms that it engages. A small imaginary one counts as real, and any under 50 cm⁻¹ is raised to that. Every site is taken to cover 0.2 nm², to match the calculated one, to ignore its neighbours and to trap each molecule that strikes it while it's empty. Desorption follows from that by detailed balance. “At once” marks a constant over kT/h, about 10¹³ s⁻¹, where this theory fails and no spread is given. A reaction's rate is how fast an unreacted site is converted for good, if that were its only reaction. A product can fall back until its by-product leaves, or until a further step uses it up, which is assumed to take a second. Only the time that a site spends unreacted is counted, so a rate can exceed that step's. The rate includes the wait for a molecule, so it can't exceed the collisions, and methods that all reach that limit may still differ on the barrier. Tunnelling, other conformers and a weakly bound molecule's free gliding are left out, so the spread isn't the whole error. These are single steps on an ideal face, and not rates of growth.", "celsius": [150, 250, 350, 450], "gas_pressure_Pa": 10, "log10_collisions_with_a_site_per_second": [5.3, 5.2, 5.2, 5.1], "the_whole_molecule": {"vibrations": "calculated", "entropy_of_adsorption_J_per_mol_K_at_250_C_and_1_bar": -48, "desorption": {"log10_prefactor_per_second_at_250_C": 11.5, "log10_rate_constant_per_second": {"r²SCAN+rVV10": [12.3, 12.1, 12.0, 11.9], "rev-vdW-DF2": [12.2, 12.1, 12.0, 11.9], "optB88-vdW": [12.2, 12.0, 11.9, 11.9], "HSE06-D3(BJ)": [12.1, 12.0, 11.9, 11.8], "spread": [0.2, 0.1, 0.1, 0.1]}}, "log10_share_of_sites_taken_if_it_did_not_react": {"r²SCAN+rVV10": [-7.0, -6.9, -6.9, -6.8], "rev-vdW-DF2": [-7.0, -6.9, -6.8, -6.8], "optB88-vdW": [-6.9, -6.8, -6.8, -6.7], "HSE06-D3(BJ)": [-6.8, -6.8, -6.7, -6.7], "spread": [0.2, 0.1, 0.2, 0.1]}}, "reactions": [{"equation": "WCl₄* + H₂ → WHCl₃* + HCl", "vibrations": "calculated", "over_its_transition_state_from_the_bound_molecule": {"log10_prefactor_per_second_at_250_C": 9.0, "arrhenius_activation_energy_eV_at_250_C": {"r²SCAN+rVV10": 0.91, "rev-vdW-DF2": 0.97, "optB88-vdW": 1.02, "HSE06-D3(BJ)": 0.91}, "log10_rate_constant_per_second": {"r²SCAN+rVV10": [-1.8, 0.3, 1.7, 2.7], "rev-vdW-DF2": [-2.5, -0.3, 1.2, 2.2], "optB88-vdW": [-3.1, -0.8, 0.8, 1.9], "HSE06-D3(BJ)": [-1.8, 0.3, 1.7, 2.6], "spread": [1.3, 1.1, 0.9, 0.8]}}, "log10_reverse_rate_constant_per_second": {"r²SCAN+rVV10": [9.2, 9.7, 10.1, 10.3], "rev-vdW-DF2": [9.1, 9.6, 10.0, 10.2], "optB88-vdW": [8.6, 9.2, 9.6, 9.9], "HSE06-D3(BJ)": [7.7, 8.5, 9.0, 9.4], "spread": [1.5, 1.2, 1.1, 0.9]}, "desorption_of_its_by_product": {"log10_prefactor_per_second_at_250_C": 14.7, "arrhenius_activation_energy_eV_at_250_C": {"r²SCAN+rVV10": 0.28, "rev-vdW-DF2": 0.24, "optB88-vdW": 0.31, "HSE06-D3(BJ)": 0.3}, "log10_rate_constant_per_second": {"r²SCAN+rVV10": [11.3, 12.0, 12.4, 12.7], "rev-vdW-DF2": [11.8, 12.4, 12.7, 13.0], "optB88-vdW": [10.9, 11.7, 12.1, 12.5], "HSE06-D3(BJ)": [11.1, 11.8, 12.2, 12.5], "spread": [0.9, 0.7, 0.6, 0.5]}}, "log10_chance_that_a_colliding_molecule_reacts_before_it_leaves": {"r²SCAN+rVV10": [-14.1, -11.9, -10.3, -9.3], "rev-vdW-DF2": [-14.8, -12.4, -10.8, -9.7], "optB88-vdW": [-15.3, -12.8, -11.2, -10.0], "HSE06-D3(BJ)": [-13.9, -11.7, -10.2, -9.2], "spread": [1.4, 1.1, 1.0, 0.8]}, "log10_rate_per_site_per_second": {"r²SCAN+rVV10": [-8.8, -6.6, -5.2, -4.1], "rev-vdW-DF2": [-9.5, -7.2, -5.7, -4.5], "optB88-vdW": [-10.0, -7.6, -6.0, -4.8], "HSE06-D3(BJ)": [-8.6, -6.5, -5.1, -4.0], "spread": [1.4, 1.1, 0.9, 0.8]}}]}, "notes_on_the_results": {"doubts": ["The fragment is taken as given. By r²SCAN+rVV10 at 250 °C and 10 Pa it forms at 10^1.8 s⁻¹ for each site."]}, "run_times": ["r²SCAN+rVV10 relaxation, with the learned potential PET-MAD choosing the steps, 8 runs (113 to 115 atoms): 168 to 1,079 s each on 16 vCPUs (AMD EPYC, Intel Xeon).", "r²SCAN+rVV10 single point, with a search for lower electronic states, 11 runs (113 to 115 atoms): 107 to 415 s each on 16 vCPUs (AMD EPYC, Intel Xeon).", "r²SCAN+rVV10 relaxation of a molecule in the DFT code, with the learned potential PET-MAD choosing the steps, 2 runs (2 atoms): 13 to 21 s each on 8 vCPUs (AMD EPYC).", "r²SCAN+rVV10 single point of a molecule in the DFT code, with a search for lower electronic states, 2 runs (2 atoms): 18 to 23 s each on 8 vCPUs (AMD EPYC).", "search for the step's paths with the learned potential PET-MAD and D3(BJ) (115 atoms): 1,314 s on 16 vCPUs (Intel Xeon).", "first guesses at the step's saddles with the learned potential PET-MAD and D3(BJ) (115 atoms): 385 s on 16 vCPUs (AMD EPYC).", "searches for saddles and their ends with a learned potential, and not DFT, 3 runs (115 atoms): 30 to 91 s each on one shared H100.", "turning groups about their bonds, with no energies: 3 s on 4 vCPUs (AMD EPYC).", "checks of the proposed structures with the learned potential PET-MAD and D3(BJ) (115 atoms): 184 s on 8 vCPUs (AMD EPYC).", "r²SCAN+rVV10 search for saddles and their ends in the DFT code, with the learned potential PET-MAD choosing the steps (115 atoms): 1,325 s on 32 vCPUs (AMD EPYC).", "anneals by molecular dynamics, and relaxations with a learned potential, and not DFT (113 atoms): 43 s on one shared H100.", "rev-vdW-DF2 single point of a molecule in the DFT code, with a search for lower electronic states, 2 runs (2 atoms): 10 to 18 s each on 8 vCPUs (AMD EPYC).", "optB88-vdW single point of a molecule in the DFT code, with a search for lower electronic states, 2 runs (2 atoms): 10 to 33 s each on 8 vCPUs (AMD EPYC, Intel Xeon).", "HSE06-D3(BJ) single point of a molecule in the DFT code, with a search for lower electronic states, 2 runs (2 atoms): 9 to 32 s each on 8 vCPUs (AMD EPYC, Intel Xeon).", "rev-vdW-DF2 single point, with a search for lower electronic states (113 atoms): 330 s on 16 vCPUs (Intel Xeon).", "optB88-vdW single point, with a search for lower electronic states (113 atoms): 122 s on 16 vCPUs (AMD EPYC).", "HSE06-D3(BJ) single point, with a search for lower electronic states (113 atoms): 1,173 s on 16 vCPUs (Intel Xeon).", "rev-vdW-DF2 single points on 4 structures in the DFT code, with a search for lower electronic states (115 atoms): 777 s on 16 vCPUs (Intel Xeon).", "optB88-vdW single points on 4 structures in the DFT code, with a search for lower electronic states (115 atoms): 704 s on 16 vCPUs (Intel Xeon).", "HSE06-D3(BJ) single points on 4 structures in the DFT code, with a search for lower electronic states (115 atoms): 2,729 s on 16 vCPUs (Intel Xeon).", "r²SCAN+rVV10 force constants by finite differences in the DFT code, 7 runs (113 to 115 atoms): 250 to 1,264 s each on 16 vCPUs (AMD EPYC, Intel Xeon).", "r²SCAN+rVV10 force constants by finite differences in the DFT code, 2 runs (2 atoms): 25 to 61 s each on 8 vCPUs (AMD EPYC)."]}